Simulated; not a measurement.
{"formula": "Na2PdS2", "space_group": "Cmc2_1", "property": "dielectric response", "method": {"name": "r²SCAN perturbation theory, at 0 K", "program": "dft", "known_error": "In our tests against measurements, in r²SCAN, electronic permittivities over 5, in transition metals' compounds, were typically 16% too high (12 crystals), and static ones under 20 in those compounds were 13% off (10, mostly measured at room temperature)."}, "notes": ["In our tests on crystals that have gaps under 1.5 eV and no Pb or Bi, the electronic permittivity was up to 40% off.", "The indices and the reflectance, at normal incidence, hold well below the gap and above the vibrations, and the polarisability is by Clausius and Mossotti's relation. A single permittivity is a mean over directions, and the single index and the reflectance follow from the mean electronic permittivity. The principal indices are listed lowest first, and the birefringence is their spread.", "Tensors have x along a and y in the plane of a and b, and a Born tensor is that of the atom at its site's listed position, with a row for each direction of the field. An element's sites are numbered in the structure's order.", "The listed frequencies are harmonic, at Γ and transverse, with each degenerate set given once. Stability away from Γ wasn't calculated.", "The static permittivity is for a cell that keeps its shape, so it leaves out any part from a piezoelectric strain.", "The remaining notes are on the crystal's structure and ground state.", "The gap in r²SCAN is typically 20 to 30% too narrow, by our tests."], "caution": "Some of these results are doubtful; see the notes after them.", "structure": {"cell": {"a": 3.552, "b": 10.323, "c": 10.87}, "sites": [["Na", "4a", 0, 0.068, 0], ["Na", "4a", 0, 0.3268, 0.2103], ["Pd", "4a", 0, 0.366, 0.8742], ["S", "4a", 0, 0.046, 0.2574], ["S", "4a", 0, 0.2202, 0.4932]], "relaxed_in": "r²SCAN", "starting_structure": "a calculated one from the Materials Project"}, "values": {"static_permittivity": 10.8, "electronic_permittivity": 6.08, "ionic_permittivity": 4.75, "refractive_index": 2.46, "principal_refractive_indices": [2.07, 2.251, 2.979], "birefringence": 0.909, "reflectance_below_the_gap": 0.179, "electronic_polarisability_Å3_per_formula_unit": 15.0, "static_permittivity_tensor": [[14.7, 0, 0], [0, 7.45, 0], [0, 0, 10.3]], "electronic_permittivity_tensor": [[8.88, 0, 0], [0, 4.29, 0], [0, 0, 5.07]], "born_charges_e": [{"site": "Na1", "mean": 1.13, "tensor": [[0.97, 0, 0], [0, 1.35, 0.28], [0, -0.03, 1.08]]}, {"site": "Na2", "mean": 1.27, "tensor": [[1.18, 0, 0], [0, 1.28, -0.19], [0, 0.1, 1.35]]}, {"site": "Pd", "mean": 0.77, "tensor": [[2.73, 0, 0], [0, -0.37, -0.47], [0, -0.47, -0.04]]}, {"site": "S1", "mean": -1.57, "tensor": [[-2.41, 0, 0], [0, -1.14, 0.04], [0, -0.09, -1.17]]}, {"site": "S2", "mean": -1.61, "tensor": [[-2.48, 0, 0], [0, -1.13, 0.07], [0, -0.07, -1.22]]}], "infrared_active_frequencies_cm-1": [59, 81, 92, 110, 111, 122, 127, 135, 158, 169, 169, 172, 192, 203, 220, 223, 280, 309, 310, 317, 330, 330], "permittivity_that_each_adds": [0.04, 0.0, 0.35, 0.01, 0.55, 1.11, 0.63, 0.24, 0.04, 0.23, 0.0, 0.02, 0.01, 0.15, 0.38, 0.11, 0.0, 0.76, 0.07, 0.03, 0.01, 0.02], "other_optical_frequencies_cm-1": [35, 105, 127, 280, 310], "highest_polar_longitudinal_frequency_cm-1": 348}, "ground_state": {"method": "r²SCAN", "program": "dft", "energy_above_hull_meV_per_atom": 0, "magnetic_order": "none"}, "notes_on_the_results": {"notes": ["The k-mesh may be coarse for the vibrations. It wasn't refined further, since a small error in their forces would change the static permittivity by under 4%.", "Of the 4.75 that the ions add to the mean permittivity, 1.11 comes from the vibration at 122 cm⁻¹ (kinetic energy 82% Na and 12% Pd), 0.76 from that at 309 cm⁻¹ (65% S and 34% Pd) and 0.63 from that at 127 cm⁻¹ (84% Na and 11% Pd). The lowest vibration that adds 0.1 or more is at 92 cm⁻¹ (52% S and 44% Na), and adds 0.35. The polar vibrations' mean frequency, weighted by what each adds and taken over inverse squares, is 138 cm⁻¹.", "The lowest optical vibration's kinetic energy is 54% Pd, 31% S and 15% Na, and the highest one's 92% S.", "The remaining notes are on the crystal's structure and ground state.", "An estimate puts this formula's other structure higher. It rests on a stored DFT result in the DFT code's r²SCAN+rVV10, shifted by a fit to the scale of the DFT code's r²SCAN. Only the shift depends on a structure that a learned potential relaxed."]}, "run_times": {"this_property": ["r²SCAN DFPT Γ-point phonons, permittivity and Born charges with their ground state (10 atoms, 80 k-points, further k-points of its own for the field's response): 45 s on 16 vCPUs (AMD EPYC)."]}}